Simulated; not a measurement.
{"formula": "BaAg6F12", "space_group": "R-3m", "property": "surface energy and band edges", "of": {"face": "(0 1 -1 2)", "termination": "2 F (out of AgF2), with Ag (out of AgF2) at 0.45 Å and 2 F at 1.14 Å beneath it as cut"}, "method": {"name": "r²SCAN on a slab, with HSE06 for the band edges that are marked so", "program": "dft", "known_error": "Magnets with a gap are untested, and on ten faces of other crystals ionisation energies were on average 0.8 eV too low in r²SCAN and 0.4 eV off in HSE06, and up to 1.7 and 1.1 too low."}, "notes": ["The slab was started in the crystal's magnetic order, and no other was tried at the face.", "The band edges given are the crystal's own.", "The surface stress is rough: in our test on one face of a metal, it went from 0.8 to 1.9 N/m with the mesh and the thickness.", "The cut isn't flat, but goes round some atoms.", "The cut breaks 5.1 Ag–F (2.14 Å) and 2.6 Ba–F (2.96 Å) bonds per nm², besides 18.0 Ag–F (2.67 to 2.98 Å) contacts, for the two new faces together.", "The slab's atoms weren't shaken in DFT, so any distortion that orders the orbitals at the face may have been missed. In our tests with a U on six faces whose ions have a choice of orbitals, shaking lowered two surface energies, by 12 and 23%.", "The slab is bare and stoichiometric. A learned potential (PET-OMat) chose its cut and starting positions, from which r²SCAN relaxed it, with its middle held. A reconstruction may have been missed.", "The remaining notes are on the crystal's structure and ground state.", "r²SCAN can choose the wrong magnetic order, or give one to a crystal that really has none."], "caution": "Some of these results are doubtful; see the notes after them.", "structure": {"cell": {"a": 11.187, "c": 7.666}, "sites": [["Ag", "18h", 0.1249, 0.8751, 0.6556], ["Ba", "3a", 0, 0, 0], ["F", "18f", 0.2468, 0, 0], ["F", "18h", 0.0824, 0.9176, 0.3244]], "relaxed_in": "r²SCAN", "starting_structure": "a calculated one from the Alexandria database", "slab": {"atoms": 95, "thickness_A": 17.8, "surface_cell": {"a": 6.95, "b": 11.19, "gamma": 90.0}}}, "values": {"surface_energy_J_per_m2": 0.39, "ionisation_energy_eV": 6.61, "electron_affinity_eV": 6.48, "ionisation_energy_hse06_eV": 7.24, "electron_affinity_hse06_eV": 6.72, "work_function_eV": 6.52, "gap_at_face_eV": 0.0, "tensile_surface_stress_averaged_over_directions_N_per_m": 0.4, "outer_atoms_move_out_from_slab_middle_A": {"F": -0.28}}, "ground_state": {"method": "r²SCAN", "program": "dft", "energy_above_hull_meV_per_atom": 16, "magnetic_order": "antiferromagnetic"}, "notes_on_the_results": {"notes": ["The slab has next to no gap. That may be because its faces have states of their own, but also because its d or f electrons have filled other orbitals than in the crystal, so all its values are doubtful.", "HSE06 was run on a mesh that is coarse for a slab with no gap, so its band edges are less sure.", "HSE06 changes the step in potential across the face by 0.4 eV, far more than usual, so its band edges are less sure.", "The remaining notes are on the crystal's structure and ground state.", "In r²SCAN, a gap as narrow as this crystal's is often half the real one, or less."]}, "run_times": {"this_property": ["The learned potential PET-OMat, first guess at the structure, which DFT may not use (19 atoms): 13 s on 4 vCPUs (AMD EPYC).", "The learned potential PET-OMat, screening and relaxations of candidate slabs, 4 runs: from 78 s (at most 96 atoms, 1 face) to 7.7 min (at most 96 atoms, 12 faces) on 16 vCPUs, summing to 17 min.", "r²SCAN relaxation in a fixed cell, 13 runs (spin-polarised, cell with vacuum): from 95 s (76 atoms, 4 k-points, 5 steps) to 40 min (95 atoms, 24 k-points, 11 steps) on 16 vCPUs (AMD EPYC), summing to 2.1 h.", "r²SCAN relaxation in a fixed cell (114 atoms, 20 k-points, spin-polarised, cell with vacuum, 5 steps): 12 min on 32 vCPUs (AMD EPYC).", "r²SCAN single point, 19 runs (spin-polarised): from 35 s (38 atoms, 9 k-points, cell with vacuum) to 17 min (95 atoms, 40 k-points, cell with vacuum) on 16 vCPUs, summing to 1.8 h.", "r²SCAN single point with band energies, 3 runs (spin-polarised): from 17 s (19 atoms, 80 k-points, bands at 1 k-point) to 15 min (95 atoms, 40 k-points, bands at 17 k-points, cell with vacuum) on 16 vCPUs (AMD EPYC), summing to 21 min.", "r²SCAN single point with band energies (19 atoms, 3×3×3 k-mesh, bands at 1 k-point, spin-polarised): 21 s on 4 vCPUs (AMD EPYC).", "HSE06 single point with band energies, 2 runs (19 atoms, 3×3×3 k-mesh, bands at 7 k-points, spin-polarised): 77 to 86 s each on 16 vCPUs (AMD EPYC).", "PBEsol+U single point, 2 runs (19 atoms, 3×3×3 k-mesh, spin-polarised): 22 to 24 s each on 4 vCPUs (AMD EPYC).", "PBEsol+U search for the lowest filling of the orbitals (19 atoms, 3×3×3 k-mesh, spin-polarised, light settings): 40 s on 4 vCPUs (AMD EPYC).", "HSE06 single point with band energies (19 atoms, 3×3×3 k-mesh, bands at 6 k-points, spin-polarised): 1.7 min on 16 vCPUs (AMD EPYC).", "HSE06 single point, 4 runs (spin-polarised, cell with vacuum): from 3.2 min (38 atoms, 9 k-points) to 11 min (57 atoms, 6 k-points) on 16 vCPUs (AMD EPYC), summing to 30 min.", "HSE06 single point (76 atoms, 6 k-points, spin-polarised, cell with vacuum): 6.6 min on 32 vCPUs (AMD EPYC).", "Together these used 92 vCPU-hours.", "These runs were for 5 cuts of its faces together."]}}